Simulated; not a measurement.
{"formula": "Ca6NiAs2", "space_group": "P-62m", "property": "plasma frequency and Fermi velocity", "method": {"name": "r²SCAN+rVV10", "program": "The DFT code and BoltzTraP2 26.3.1", "known_error": "In our tests on 28 metals, its plasma frequencies missed the measured ones by 13% in the median and were mostly too high, most of all in the magnets Fe and FeSn, at 1.7 and 2.6 times the measured."}, "notes": ["The sums over the Fermi surface are at 300 K, without spin–orbit coupling. The plasma frequency is Drude's, unscreened. All electrons are taken to have one mean free path λ, which isn't calculated. Correlations that make electrons heavier are left out.", "These are the figures of the magnetic order that is given, and can change much with that order."], "caution": "Some of these results are doubtful; see the notes after them.", "structure": {"cell": {"a": 7.879, "c": 4.387}, "sites": [["Ca", "3f", 0.4146, 0, 0], ["Ca", "3g", 0.7475, 0, 0.5], ["Ni", "1a", 0, 0, 0], ["As", "2d", "1/3", "2/3", 0.5]], "relaxed_in": "r²SCAN+rVV10", "starting_structure": "a calculated one from the Alexandria database"}, "values": {"plasma_frequency_eV": 1.27, "rms_fermi_velocity_1e5_m_per_s": 2.22, "resistivity_times_mean_free_path_1e-16_ohm_m2": 82.9, "lowest_plasma_frequency_eV": 0.34, "highest_plasma_frequency_eV": 2.15, "resistivity_times_mean_free_path_along_best_axis_1e-16_ohm_m2": 30.6, "resistivity_times_mean_free_path_along_worst_axis_1e-16_ohm_m2": 573}, "ground_state": {"method": "r²SCAN+rVV10", "program": "dft", "energy_above_hull_meV_per_atom": 86, "magnetic_order": "antiferromagnetic", "kind_of_order_is_decided_in_this_method": false}, "notes_on_the_results": {"notes": ["The plasma frequency is 0.34 eV in the ab plane and 2.15 along c, with a root mean square of 1.27. On their own k-mesh, these sums have 0.33 states per eV and atom at the Fermi level.", "The resistivity times λ is 573 × 10⁻¹⁶ Ω m² in the ab plane and 30.6 along c, with a harmonic mean of 82.9.", "A check of the slopes at some points suggests that the interpolation makes the plasma frequency about 3% too low.", "Its free electrons move almost only along one direction. Such a metal often opens a gap by a Peierls distortion, which needs a larger cell or less symmetry than the relaxation allows.", "The remaining notes are on the crystal's structure and ground state.", "The magnetic order is undecided, since the lowest states are too close to rank with confidence. Each spin is spread over several atoms or lies between them. The spin density's absolute value adds up to 0.96 μB per formula unit, and the moments within atomic spheres, without their signs, to 0.28. The state that counts as parallel spins has a net moment of 0.72 μB per formula unit, though part of that state's own spin density is opposed, so that its absolute value adds up to 1.06. DFT often gives a metal weak moments that the real one lacks, so this one's may not be real."]}, "run_times": {"this_property": ["r²SCAN+rVV10 single point with band energies, 34 runs (18 atoms, 264 k-points, spin-polarised): from 2.0 min (bands at 40 k-points) to 14 min (bands at 660 k-points) on 16 vCPUs (Intel Xeon), summing to 4.0 h.", "BoltzTraP2, band interpolation and Boltzmann transport, 5 runs (18 atoms, 12 bands): from 3 s (40 irreducible k-points) to 16 s (1,395 irreducible k-points) on 4 vCPUs, summing to 32 s.", "BoltzTraP2, band interpolation and Boltzmann transport, 2 runs (18 atoms, 12 bands): 49 s (3,760 irreducible k-points) and 6.0 min (9,900 irreducible k-points) on 32 vCPUs.", "Together these used 67 vCPU-hours."]}}